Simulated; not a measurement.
{"formula": "Tl3MnSb2S6", "space_group": "P-1", "property": "relaxed structure and formation energy", "method": {"name": "r²SCAN", "program": "our DFT code", "known_error": "On compounds other than oxides and halides in our tests, it missed measured formation enthalpies by 0.06 eV per atom and volumes by 1.6% on average. Its competing phases and elements may have used any of our builds. Put on one zero, their energies agreed within 0.13 meV per atom in nine of ten, but about one magnetic run in fifty ended in another state."}, "notes": ["A learned potential took the relaxation's first steps, and DFT finished it. No distortion of lower symmetry was looked for, except any that an order of spins or orbitals brings, so the crystal may be unstable against one.", "The values with spin–orbit coupling rest on a further run, with no atom moved and the spins started along c. All the others leave it out. In our tests on six compounds, our DFT code and VASP differed by 0.01 eV per atom on average in the coupling's effect on the formation energy.", "The hull is built from a list of measured and predicted phases of these elements, in the same method. Most of those were relaxed by a learned potential and then loosely by DFT, which in a few left the potential's cell as it was.", "In our tests the cohesive energies of 22 transition metals missed by 0.4 eV per atom on average, and a compound carries its elements' errors in proportion.", "Without spin–orbit coupling, which lowers free atoms of Tl, Pb, Bi and Po, the cohesive energy is too high.", "A label such as Tl1 counts that element's sites, in the structure's order.", "Our list of phases has no other structure of this formula, so none was compared.", "Its gap is called direct or indirect in the zone of the magnetic cell, which is twice as large as the crystal's primitive cell and folds its bands.", "r²SCAN can choose the wrong magnetic order, or give one to a crystal that really has none."], "caution": "Some of these results are doubtful; see the notes after them.", "structure": {"cell": {"a": 6.644, "b": 6.917, "c": 7.76, "alpha": 101.69, "beta": 96.66, "gamma": 117.42}, "sites": [["Tl", "1a", 0, 0, 0], ["Tl", "2i", 0.3006, 0.6535, 0.0104], ["Mn", "1h", 0.5, 0.5, 0.5], ["Sb", "2i", 0.1721, 0.8383, 0.5206], ["S", "2i", 0.1294, 0.4003, 0.3287], ["S", "2i", 0.2797, 0.2311, 0.7198], ["S", "2i", 0.492, 0.1766, 0.298]], "relaxed_in": "r²SCAN", "before_relaxation": {"source": "a calculated one from the Alexandria database", "space_group": "C2/m", "cell": {"a": 6.874, "b": 11.565, "c": 7.764, "beta": 107.41}, "sites": [["Tl", "2a", 0, 0, 0], ["Tl", "4g", 0, 0.3274, 0], ["Mn", "2d", 0, 0.5, 0.5], ["Sb", "4h", 0, 0.1646, 0.5], ["S", "4i", 0.2537, 0, 0.7137], ["S", "8j", 0.2094, 0.3503, 0.6833]]}}, "values": {"formation_energy_eV_per_atom": -0.483, "energy_above_hull_meV_per_atom": 46, "cohesive_energy_eV_per_atom": 3.17, "band_gap_eV": 0.26, "gap_is_direct": false, "least_direct_gap_eV": 0.49, "density_g_per_cm3": 6.09, "volume_Å3_per_atom": 25.07, "magnetic_order": "antiferromagnetic", "kind_of_order_is_decided_in_this_method": true, "net_moment_μB_per_formula_unit": 0.0, "formation_energy_with_spin_orbit_eV_per_atom": -0.444, "band_gap_with_spin_orbit_eV": 0.25, "dimensions_of_bonding": 3, "is_polar": false, "nearest_neighbours_Å": {"Mn–S": 2.37, "Sb–S": 2.53, "Tl–S": 2.95}, "neighbours": {"Tl1": "6 S (2 at 3.06, 2 at 3.22 and 2 at 3.31 Å) and 2 Tl at 3.77 Å", "Tl2": "6 S at 2.95 to 3.48 Å and 2 Tl at 3.52 and 3.77 Å", "Mn": "6 S (2 at 2.37, 2 at 2.43 and 2 at 2.81 Å) [MnS₆ octahedron, uneven bonds]", "Sb": "6 S (3 at 2.53 to 2.56 and 3 at 2.96 to 3.30 Å)", "S1 and S3": "1 Mn at 2.37 to 2.43 Å, 2 Sb (1 at 2.53 to 2.55 and 1 at 2.96 to 3.30 Å) and 3 Tl at 3.06 to 3.48 Å", "S2": "2 Sb at 2.56 and 3.12 Å, 1 Mn at 2.81 Å and 3 Tl (1 at 2.95, 1 at 3.22 and 1 at 3.24 Å)"}, "shortest_distances_of_other_pairs_Å": {"Mn–Sb": 3.86, "Sb–Sb": 3.89}, "lowest_mixture_of_other_formulas": [{"formula": "TlSbS2", "space_group": "P-1", "share_of_atoms": 0.5, "formation_energy_eV_per_atom": -0.42}, {"formula": "Tl3SbS4", "space_group": "P-1", "share_of_atoms": 0.333, "formation_energy_eV_per_atom": -0.396, "structure_is_from": "the Materials Project"}, {"formula": "MnS", "space_group": "F-43m", "share_of_atoms": 0.167, "formation_energy_eV_per_atom": -1.12, "structure_is_from": "the Materials Project"}], "energy_above_that_mixture_meV_per_atom": 46}, "notes_on_the_results": {"notes": ["The crystal's relaxation began in space group C2/m with 12 atoms in the primitive cell, and didn't keep that symmetry.", "Through its 6 S, each Tl shares edges with 6 Tl, 2 Mn and 4 Sb, and corners with 2 Mn and 4 Sb. Through its 6 S, Mn shares edges with 6 Tl and 6 Sb, and corners with 6 Tl. Through its 6 S, Sb shares edges with 6 Tl, 3 Mn and 3 Sb, and corners with 6 Tl.", "The formation energy is relative to hcp Tl, antiferromagnetic δ-Mn (lower in r²SCAN than its usual form), rhombohedral Sb and orthorhombic S₈.", "The MnS in the mixture lies 45 meV per atom below its usual form, which is in space group Fm-3m (COD 9008675).", "Spin–orbit coupling changes the gap by at most a third, and on average narrows the direct gaps by under a third of the least one, so the bands are taken not to be inverted by it.", "Calculated moments can open a gap as narrow as this crystal's in one that is really a metal, as r²SCAN's do in TaSe₂, though a real gap may also be wider."]}, "run_times": {"relaxation_and_ground_state": ["The learned potential PET-OMat, first guess at the structure, which DFT may not use (12 atoms): 8 s on 4 vCPUs (AMD EPYC).", "Our DFT code, r²SCAN single point (12 atoms, 32 k-points, spin-polarised): 20 s on 4 vCPUs (Intel Xeon).", "Our DFT code, r²SCAN single point, 27 runs (spin-polarised, light settings): from 10 s (12 atoms, 108 k-points) to 37 s (24 atoms, 72 k-points) on 16 vCPUs, summing to 8.2 min.", "Our DFT code, r²SCAN relaxation, 7 runs (spin-polarised): from 38 s (12 atoms, 360 k-points, 2 steps) to 6.4 min (24 atoms, 84 k-points, 14 steps) on 16 vCPUs (Intel Xeon), summing to 14 min.", "Our DFT code, r²SCAN single point with band energies, 4 runs (24 atoms, spin-polarised): from 46 s (24 k-points, bands at 13 k-points) to 2.3 min (84 k-points, bands at 146 k-points) on 16 vCPUs (Intel Xeon), summing to 5.6 min.", "Our DFT code, r²SCAN+SOC single point with band energies, 2 runs (24 atoms, 24 k-points): 76 s (with a search for the band edges over many further k-points) and 98 s (bands at 13 k-points) on 16 vCPUs (Intel Xeon).", "Together these used 8.3 vCPU-hours."]}}